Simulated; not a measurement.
{"series": "Permittivity and gap: perovskite SrTiO₃ with n times 1 Nb for Ti and 1 N for O, in the lowest arrangement found, stress-free", "what_changes": "the share", "about": "These values are gathered from the members' own records, and the series may have further members that aren't given here. A pair of members is compared in the methods that have both. The methods disagree on it if two put it in opposite orders, each by more than any stated margin, and it's otherwise too close to tell if one is within that margin. Signs are counted likewise. A percentage is null where the mean size is within the margin. Agreement between methods doesn't show that they're right.", "quantities": [{"quantity": "1000 over the mean static permittivity", "methods_and_checks": [{"for": ["n = 0"], "about": "DFT in VASP at 0 K, in small ordered cells, from structures that the learned potential PET-MAD proposed. Each functional has its own relaxations. A ferroelectric cell's permittivity is that of one frozen domain. So a dopant or strain that makes it more polar can lower it here, and yet raise it at room temperature, by bringing the Curie point nearer. No such permittivity has a check against measurements. Of the checks against measurements that bear on such cells, r²SCAN+rVV10 passed 2 and missed 2, as the members' records say. Undoped SrTiO₃ is slightly ferroelectric here in r²SCAN+rVV10 and PBEsol, but not in the LDA, so a change that undoes this can raise its permittivity. The real crystal isn't polar even when cold, because of its ions' quantum motion, which is left out here."}, {"for": ["n = 1 in 8 formula units, Sr₈Ti₇NbO₂₃N", "n = 1 in 4 formula units, Sr₄Ti₃NbO₁₁N"], "about": "DFT in VASP at 0 K, in small ordered cells, from structures that the learned potential PET-MAD proposed. Each functional has its own relaxations. A ferroelectric cell's permittivity is that of one frozen domain. So a dopant or strain that makes it more polar can lower it here, and yet raise it at room temperature, by bringing the Curie point nearer. No such permittivity has a check against measurements. Of the checks against measurements that bear on such cells, r²SCAN+rVV10 passed 2 and missed 3, as the members' records say. It missed the check of changes with doping and alloying. A doped cell is one arrangement in one shape of cell, either of which can decide the sign of a change. Undoped SrTiO₃ is slightly ferroelectric here in r²SCAN+rVV10 and PBEsol, but not in the LDA, so a change that undoes this can raise its permittivity. The real crystal isn't polar even when cold, because of its ions' quantum motion, which is left out here."}], "members": [{"member": "n = 0", "note": "By formal charges, its ions' shifts give a polarisation in µC/cm² of 8.6 in r²SCAN+rVV10, 13.5 in PBEsol and 0 in the LDA. Its own record lists a doubt.", "r²SCAN+rVV10": 1.5, "PBEsol": 3.1, "LDA": 1.5}, {"member": "n = 1 in 8 formula units, Sr₈Ti₇NbO₂₃N", "note": "By formal charges, its ions' shifts give a polarisation in µC/cm² of 16.3 in r²SCAN+rVV10, 17.6 in PBEsol and 11.8 in the LDA. Its own record lists a doubt.", "r²SCAN+rVV10": 4.3, "PBEsol": 6.2, "LDA": 3.9}, {"member": "n = 1 in 4 formula units, Sr₄Ti₃NbO₁₁N", "note": "By formal charges, its ions' shifts give a polarisation in µC/cm² of 20.6 in r²SCAN+rVV10, 19.7 in PBEsol and 15.4 in the LDA. Its own record lists a doubt.", "r²SCAN+rVV10": 5.1, "PBEsol": 2.6, "LDA": 5.1}], "agreement": {"margin": 0.3, "all methods": {"on_each_member's_sign": {"agree": 3, "disagree": 0}, "on_each_pair's_order": {"agree": 1, "disagree": 2}}, "PBEsol against r²SCAN+rVV10": {"on_each_member's_sign": {"agree": 3, "disagree": 0}, "on_each_pair's_order": {"agree": 1, "disagree": 2}, "mean_difference": 0.333, "mean_absolute_difference_as_percent_of_the_mean_size": 55.0, "mean_absolute_difference_in_changes_between_members_as_percent_of_their_mean_size": 122.2}, "LDA against r²SCAN+rVV10": {"on_each_member's_sign": {"agree": 3, "disagree": 0}, "on_each_pair's_order": {"agree": 3, "disagree": 0}, "mean_difference": -0.133, "mean_absolute_difference_as_percent_of_the_mean_size": 3.7, "mean_absolute_difference_in_changes_between_members_as_percent_of_their_mean_size": 11.1}}}, {"quantity": "the permittivity between fields of ±1 MV/cm along the most polarisable axis", "methods_and_checks": [{"for": ["n = 0"], "about": "DFT in VASP at 0 K, in small ordered cells, from structures that the learned potential PET-MAD proposed. Each functional has its own relaxations. Of the checks against measurements that bear on such cells, r²SCAN+rVV10 passed none and missed 1, as the members' records say."}, {"for": ["n = 1 in 8 formula units, Sr₈Ti₇NbO₂₃N", "n = 1 in 4 formula units, Sr₄Ti₃NbO₁₁N"], "about": "DFT in VASP at 0 K, in small ordered cells, from structures that the learned potential PET-MAD proposed. Each functional has its own relaxations. Of the checks against measurements that bear on such cells, r²SCAN+rVV10 passed none and missed 1, as the members' records say. A doped cell is one arrangement in one shape of cell, either of which can decide the sign of a change."}], "members": [{"member": "n = 0", "note": "The field switches it in r²SCAN+rVV10 and PBEsol. Its own record lists a doubt.", "r²SCAN+rVV10": 239.0, "PBEsol": 267.0, "LDA": 195.0}, {"member": "n = 1 in 8 formula units, Sr₈Ti₇NbO₂₃N", "note": "The field switches it in every functional. Its own record lists a doubt.", "r²SCAN+rVV10": 208.0, "PBEsol": 230.0, "LDA": 200.0}, {"member": "n = 1 in 4 formula units, Sr₄Ti₃NbO₁₁N", "note": "Its own record lists a doubt.", "r²SCAN+rVV10": 154.0, "PBEsol": 179.0, "LDA": 158.0}], "agreement": {"margin": 6.0, "all methods": {"on_each_member's_sign": {"agree": 3, "disagree": 0}, "on_each_pair's_order": {"agree": 2, "disagree": 0, "too_close_to_tell": 1}}, "PBEsol against r²SCAN+rVV10": {"on_each_member's_sign": {"agree": 3, "disagree": 0}, "on_each_pair's_order": {"agree": 3, "disagree": 0}, "mean_difference": 25.0, "mean_absolute_difference_as_percent_of_the_mean_size": 12.5, "mean_absolute_difference_in_changes_between_members_as_percent_of_their_mean_size": 7.1}, "LDA against r²SCAN+rVV10": {"on_each_member's_sign": {"agree": 3, "disagree": 0}, "on_each_pair's_order": {"agree": 2, "disagree": 0, "too_close_to_tell": 1}, "mean_difference": -16.0, "mean_absolute_difference_as_percent_of_the_mean_size": 9.3, "mean_absolute_difference_in_changes_between_members_as_percent_of_their_mean_size": 56.5}}}, {"quantity": "the gap, in eV", "methods_and_checks": [{"for": ["n = 0"], "about": "DFT in VASP at 0 K, in small ordered cells, from structures that the learned potential PET-MAD proposed. Each functional has its own relaxations, but for the hybrids and any G₀W₀, which are on the r²SCAN+rVV10 structures. Of the checks against measurements that bear on such cells, HSE06 passed 1 and missed none, as the members' records say."}, {"for": ["n = 1 in 8 formula units, Sr₈Ti₇NbO₂₃N", "n = 1 in 4 formula units, Sr₄Ti₃NbO₁₁N"], "about": "DFT in VASP at 0 K, in small ordered cells, from structures that the learned potential PET-MAD proposed. Each functional has its own relaxations, but for the hybrids and any G₀W₀, which are on the r²SCAN+rVV10 structures. Of the checks against measurements that bear on such cells, HSE06 passed 1 and missed none, as the members' records say. A doped cell is one arrangement in one shape of cell, either of which can decide the sign of a change."}], "members": [{"member": "n = 0", "note": "Its own record lists a doubt.", "r²SCAN+rVV10": 2.38, "PBEsol": 2.12, "LDA": 1.98, "HSE06": 3.49, "dielectric-dependent hybrid": 3.42}, {"member": "n = 1 in 8 formula units, Sr₈Ti₇NbO₂₃N", "note": "Its own record lists a doubt.", "r²SCAN+rVV10": 2.13, "PBEsol": 1.81, "LDA": 1.67, "HSE06": 3.16, "dielectric-dependent hybrid": 3.14}, {"member": "n = 1 in 4 formula units, Sr₄Ti₃NbO₁₁N", "note": "Its own record lists a doubt.", "r²SCAN+rVV10": 2.12, "PBEsol": 1.75, "LDA": 1.71, "HSE06": 3.11, "dielectric-dependent hybrid": 3.1}], "agreement": {"margin": 0.02, "all methods": {"on_each_member's_sign": {"agree": 3, "disagree": 0}, "on_each_pair's_order": {"agree": 2, "disagree": 1}}, "PBEsol against r²SCAN+rVV10": {"on_each_member's_sign": {"agree": 3, "disagree": 0}, "on_each_pair's_order": {"agree": 2, "disagree": 0, "too_close_to_tell": 1}, "mean_difference": -0.317, "mean_absolute_difference_as_percent_of_the_mean_size": 14.3, "mean_absolute_difference_in_changes_between_members_as_percent_of_their_mean_size": 42.3}, "LDA against r²SCAN+rVV10": {"on_each_member's_sign": {"agree": 3, "disagree": 0}, "on_each_pair's_order": {"agree": 2, "disagree": 0, "too_close_to_tell": 1}, "mean_difference": -0.423, "mean_absolute_difference_as_percent_of_the_mean_size": 19.2, "mean_absolute_difference_in_changes_between_members_as_percent_of_their_mean_size": 23.1}, "HSE06 against r²SCAN+rVV10": {"on_each_member's_sign": {"agree": 3, "disagree": 0}, "on_each_pair's_order": {"agree": 2, "disagree": 0, "too_close_to_tell": 1}, "mean_difference": 1.04, "mean_absolute_difference_as_percent_of_the_mean_size": 47.2, "mean_absolute_difference_in_changes_between_members_as_percent_of_their_mean_size": 46.2}, "dielectric-dependent hybrid against r²SCAN+rVV10": {"on_each_member's_sign": {"agree": 3, "disagree": 0}, "on_each_pair's_order": {"agree": 2, "disagree": 0, "too_close_to_tell": 1}, "mean_difference": 1.01, "mean_absolute_difference_as_percent_of_the_mean_size": 45.7, "mean_absolute_difference_in_changes_between_members_as_percent_of_their_mean_size": 23.1}}}]}